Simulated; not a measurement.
{"formula": "SrMn2As2", "space_group": "P-3m1", "property": "the elastic constants, and the bulk, shear and Young's moduli, in a hybrid", "method": {"name": "small strains in a hybrid, starting from the crystal as relaxed in B3LYP", "program": "dft", "run_in": "B3LYP", "as_run": ["The DFT code strained the relaxed crystal in B3LYP. Its stresses aren't corrected for its coarse k-mesh, since we make no such correction for a magnetic insulator."], "in_general": "The crystal is strained slightly along each independent direction, in the hybrid that relaxed it and its own magnetic order. Each cell's atoms are relaxed on a coarse k-mesh, and r²SCAN's change of stress on a fine one corrects for that, except in a magnetic or correlated insulator, or where a strain nearly closes r²SCAN's gap. The moduli are Hill's means at 0 K. The DFT code relaxes the crystal and each strained cell's atoms, and gives the stresses. Our own scripts combine them and fit the constants."}, "notes": ["The DFT code strained the relaxed crystal in B3LYP. Its stresses aren't corrected for its coarse k-mesh, since we make no such correction for a magnetic insulator."], "structure": {"cell": {"a": 4.389, "c": 7.398}, "sites": [["Sr", "1a", 0, 0, 0], ["Mn", "2d", "1/3", "2/3", 0.3818], ["As", "2d", "1/3", "2/3", 0.7312]], "relaxed_in": "B3LYP", "starting_structure": "a calculated one from the Materials Project"}, "values": {"bulk_modulus_in_GPa": 50, "shear_modulus_in_GPa": 36, "Young's_modulus_in_GPa": 86}, "notes_on_the_results": {"notes": ["Elastic constants in GPa (atoms relaxed under strains of about 1%, x along a and y in the plane of a and b): C₁₁ = 98.3, C₁₂ = 28.7, C₁₃ = 23.8, C₃₃ = 99.0, C₄₄ = 36.0, C₁₄ = 4.8.", "A polycrystal, by Hill's mean: bulk modulus 49.8 GPa, shear modulus 35.7 GPa, Young's modulus 86.4 GPa, Poisson's ratio 0.21."]}, "run_times": {"this_calculation": ["B3LYP relaxation in a fixed cell for the elastic constants, 5 runs (5 atoms, 75 k-points, spin-polarised): from 23 s (3 steps) to 67 s (4 steps) on 16 vCPUs, summing to 3.1 min."]}}